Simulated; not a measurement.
{"material": "amorphous Ta₀.₆La₀.₄O₂.₁ on Si", "family": "amorphous insulators on silicon, germanium and other cubic channels", "design": {"channel": "Si", "host": "Ta", "guest": "La", "share": 0.4, "nitrogen": 0}, "what": "one periodic stack of amorphous Ta₀.₆La₀.₄O₂.₁ and Si(001), with two interfaces", "formula": "La14Ta20O87Si88", "method": "A stack is periodic, with two abrupt interfaces on Si(001), and has no native oxide, interlayer, hydrogen or fixed charge. The insulator has just enough extra anions to take the electrons of the faces' cut bonds. The insulator was melted and quenched between the faces by the learned potential PET-MAD, with every mass set to 25 u, under restraints that keep the channel whole, its back bonds free of anions, the anions apart and the film unpolarised. Then r²SCAN relaxed it for up to about eight steps at one k-point, with the channel's inner planes held, and lined up the two sides by the potentials at their atoms. The insulator's edges are medians over 6 cells of the glass alone, which PET-MAD quenched and r²SCAN relaxed. They are from PBE0 with 1/ε∞ of exact exchange, in one snapshot of PET-MAD's zero-point and 300 K vibrations. The channel's edges are HSE06's at r²SCAN's lattice, with the valence edge raised as spin–orbit coupling raises r²SCAN's. The code is our DFT code, but for the channel's lattice and spin–orbit shift and the glass's ε∞, which are VASP's.", "check_against_measurements": {"summary": "This method failed its check, against internal photoemission from one group on 12 channels and photoemission from seven groups on silicon. Between channels, a change in the insulator's conduction edge over the channel's valence edge was 0.68 eV off (root mean square), where 0.5 was allowed and predicting no change gives 0.70. A change of insulator was 0.69 eV off for electrons, against 0.64, and 0.87 for holes, against 0.92. Without silica, both were about twice as far off as predicting no change. Against internal photoemission, the conduction edges of insulators other than silica lay 0.5 eV too low on silicon, on average, and 0.5 eV too high on germanium. Barriers for holes were 0.7 eV too high on average, and Al₂O₃'s and HfO₂'s on silicon 0.9 to 2.3 eV too high. Nine of the alloy channels weren't compared, SiGe among them. The channel's gap, which the barrier for electrons subtracts, is unchecked, as are the density, the permittivity and the bonds.", "properties": {}}, "caveats": ["The potential feels no long-range field, and it sets where the ions near the interface end up, and so the interface's dipole. Melting eight pairs again in r²SCAN moved their mean barriers by up to 0.7 eV, and the standard errors leave that out.", "A stack has a gap if r²SCAN gives it over 0.3 eV at its one k-point. The others are averaged in, and the mean is unsound if they are the majority.", "By our own rule, a cell is partly crystallised if its cations' strongest Bragg peak is over half a perfect crystal's. Glassy ones have 0.15 to 0.4 of it, and some lie between.", "The hybrid's gaps of these glasses can miss those of real films by about 2 eV either way. Silica's is 9.9 eV against a measured 8.9 (Afanas'ev and Stesmans, 2000)."], "against_photoemission": "This very pair wasn't compared. In the check's Ta₂O₅ on Si, the barrier for holes is 0.53 eV above one group's measured value. This design may miss by another amount.", "this_stack": {"electron_barrier_ev": 0.909, "hole_barrier_ev": 3.841, "r2scan_gap_at_one_k_point_ev": 1.156}, "mean_of_all_stacks": {"electron_barrier_ev": 1.12, "hole_barrier_ev": 3.628, "percent_with_a_gap": 90.0}, "partly_crystallised": false, "strongest_bragg_peak_of_the_cations": 0.312, "mean_atom_of_the_channel_faces": {"bonds_to_insulator_anions": 2.0, "bonds_to_insulator_cations": 0.0, "bonds_along_the_face": 0.0, "share_with_under_four_bonds": 0.0}, "largest_force_left_ev_angstrom": 0.052, "quench_ps": 14.1, "structure_from_learned_potential": {"lattice_angstrom": [[10.88, 0.0, 0.0], [0.0, 10.88, 0.0], [0.0, 0.0, 31.461]], "sites_fractional": [["Si", 0.9869, 0.9816, 0.4323], ["Si", 0.2653, 0.2769, 0.4309], ["Si", 0.9842, 0.4922, 0.4259], ["Si", 0.2781, 0.7741, 0.4391], ["Si", 0.4769, 0.9878, 0.4255], ["Si", 0.7791, 0.2878, 0.4353], ["Si", 0.4821, 0.4743, 0.4365], ["Si", 0.7767, 0.7749, 0.4338], ["Si", 0.1254, 0.3785, 0.3865], ["Si", 0.367, 0.1307, 0.3867], ["Si", 0.1305, 0.8707, 0.392], ["Si", 0.3772, 0.6242, 0.3945], ["Si", 0.626, 0.3766, 0.3907], ["Si", 0.8799, 0.1331, 0.3918], ["Si", 0.6298, 0.8771, 0.3898], ["Si", 0.8739, 0.6351, 0.3866], ["Si", 0.0021, 0.2496, 0.3454], ["Si", 0.2457, 0.9994, 0.3458], ["Si", 0.0055, 0.7532, 0.3455], ["Si", 0.2532, 0.5067, 0.3466], ["Si", 0.5029, 0.251, 0.3461], ["Si", 0.7531, 0.006, 0.3472], ["Si", 0.5012, 0.7483, 0.348], ["Si", 0.7478, 0.5027, 0.3461], ["Si", 0.125, 0.125, 0.3026], ["Si", 0.375, 0.375, 0.3026], ["Si", 0.125, 0.625, 0.3026], ["Si", 0.375, 0.875, 0.3026], ["Si", 0.625, 0.125, 0.3026], ["Si", 0.875, 0.375, 0.3026], ["Si", 0.625, 0.625, 0.3026], ["Si", 0.875, 0.875, 0.3026], ["Si", 0.0, 0.0, 0.2594], ["Si", 0.25, 0.25, 0.2594], ["Si", 0.0, 0.5, 0.2594], ["Si", 0.25, 0.75, 0.2594], ["Si", 0.5, 0.0, 0.2594], ["Si", 0.75, 0.25, 0.2594], ["Si", 0.5, 0.5, 0.2594], ["Si", 0.75, 0.75, 0.2594], ["Si", 0.125, 0.375, 0.2161], ["Si", 0.375, 0.125, 0.2161], ["Si", 0.125, 0.875, 0.2161], ["Si", 0.375, 0.625, 0.2161], ["Si", 0.625, 0.375, 0.2161], ["Si", 0.875, 0.125, 0.2161], ["Si", 0.625, 0.875, 0.2161], ["Si", 0.875, 0.625, 0.2161], ["Si", 0.0, 0.25, 0.1729], ["Si", 0.25, 0.0, 0.1729], ["Si", 0.0, 0.75, 0.1729], ["Si", 0.25, 0.5, 0.1729], ["Si", 0.5, 0.25, 0.1729], ["Si", 0.75, 0.0, 0.1729], ["Si", 0.5, 0.75, 0.1729], ["Si", 0.75, 0.5, 0.1729], ["Si", 0.125, 0.125, 0.1297], ["Si", 0.375, 0.375, 0.1297], ["Si", 0.125, 0.625, 0.1297], ["Si", 0.375, 0.875, 0.1297], ["Si", 0.625, 0.125, 0.1297], ["Si", 0.875, 0.375, 0.1297], ["Si", 0.625, 0.625, 0.1297], ["Si", 0.875, 0.875, 0.1297], ["Si", 0.0001, 0.0004, 0.0862], ["Si", 0.2522, 0.2468, 0.0828], ["Si", 0.0044, 0.4955, 0.085], ["Si", 0.2517, 0.7477, 0.0889], ["Si", 0.4971, 0.0019, 0.0863], ["Si", 0.7539, 0.2474, 0.0875], ["Si", 0.5067, 0.4932, 0.0868], ["Si", 0.7518, 0.7475, 0.0856], ["Si", 0.1283, 0.3713, 0.038], ["Si", 0.3787, 0.1209, 0.0377], ["Si", 0.1262, 0.8702, 0.046], ["Si", 0.3799, 0.6221, 0.0479], ["Si", 0.6312, 0.3665, 0.043], ["Si", 0.8767, 0.1261, 0.0428], ["Si", 0.6238, 0.876, 0.0449], ["Si", 0.8754, 0.6187, 0.0418], ["Si", 0.979, 0.2644, 0.9957], ["Si", 0.2713, 0.961, 0.0003], ["Si", 0.0225, 0.7272, 0.0019], ["Si", 0.2434, 0.5256, 0.0014], ["Si", 0.5328, 0.2251, 0.9965], ["Si", 0.733, 0.0139, 0.0021], ["Si", 0.4865, 0.759, 0.0039], ["Si", 0.7724, 0.4716, 0.9985], ["O", 0.6317, 0.1151, 0.9844], ["O", 0.9441, 0.079, 0.6506], ["O", 0.2415, 0.7765, 0.767], ["Ta", 0.691, 0.523, 0.83], ["La", 0.077, 0.8403, 0.8105], ["Ta", 0.2527, 0.7036, 0.7134], ["O", 0.9346, 0.1863, 0.7433], ["O", 0.7153, 0.6534, 0.5863], ["Ta", 0.1786, 0.4643, 0.8546], ["O", 0.5626, 0.7311, 0.6504], ["O", 0.6492, 0.6183, 0.8758], ["O", 0.2675, 0.3132, 0.8629], ["La", 0.7127, 0.5499, 0.5205], ["La", 0.9129, 0.2872, 0.8828], ["O", 0.3404, 0.0462, 0.8755], ["O", 0.7928, 0.8863, 0.6245], ["O", 0.8762, 0.4031, 0.447], ["Ta", 0.5752, 0.1683, 0.6937], ["O", 0.1107, 0.6059, 0.8179], ["O", 0.946, 0.4432, 0.7238], ["O", 0.0127, 0.204, 0.9505], ["O", 0.672, 0.1092, 0.7463], ["O", 0.5894, 0.0812, 0.8496], ["O", 0.1338, 0.8509, 0.8767], ["Ta", 0.775, 0.0652, 0.6343], ["O", 0.108, 0.9988, 0.5626], ["O", 0.3883, 0.8764, 0.4431], ["La", 0.5069, 0.492, 0.9265], ["La", 0.8175, 0.0738, 0.5143], ["La", 0.5666, 0.247, 0.8037], ["O", 0.3898, 0.6113, 0.7337], ["O", 0.0343, 0.0309, 0.4783], ["O", 0.9845, 0.7708, 0.9542], ["O", 0.2026, 0.97, 0.9552], ["O", 0.5439, 0.5153, 0.4802], ["O", 0.3586, 0.1906, 0.7978], ["Ta", 0.271, 0.1143, 0.7436], ["Ta", 0.0651, 0.6142, 0.5211], ["La", 0.7535, 0.7437, 0.9325], ["O", 0.7994, 0.9347, 0.9655], ["O", 0.4976, 0.3025, 0.955], ["O", 0.0529, 0.4815, 0.6417], ["Ta", 0.7899, 0.7849, 0.7609], ["O", 0.0515, 0.7783, 0.5361], ["La", 0.2401, 0.7428, 0.9232], ["O", 0.926, 0.9245, 0.7564], ["O", 0.4643, 0.1408, 0.5666], ["O", 0.6863, 0.6666, 0.7884], ["O", 0.1947, 0.2319, 0.4733], ["O", 0.2298, 0.276, 0.7304], ["O", 0.0779, 0.1392, 0.866], ["O", 0.2859, 0.5781, 0.6559], ["O", 0.8708, 0.8901, 0.4471], ["Ta", 0.755, 0.9966, 0.8603], ["O", 0.7364, 0.2064, 0.6715], ["O", 0.8748, 0.8745, 0.8715], ["O", 0.8275, 0.1357, 0.821], ["Ta", 0.2327, 0.4757, 0.6128], ["O", 0.4087, 0.8673, 0.5494], ["O", 0.2822, 0.0183, 0.5116], ["O", 0.1864, 0.0417, 0.7945], ["O", 0.2352, 0.7513, 0.4889], ["O", 0.9796, 0.208, 0.5324], ["O", 0.1785, 0.545, 0.5601], ["O", 0.063, 0.5641, 0.4631], ["Ta", 0.4776, 0.0137, 0.5255], ["O", 0.3005, 0.84, 0.682], ["Ta", 0.2374, 0.1471, 0.8438], ["La", 0.4377, 0.8852, 0.6281], ["O", 0.4247, 0.0817, 0.7191], ["O", 0.876, 0.3705, 0.9829], ["O", 0.4678, 0.2527, 0.6538], ["O", 0.2241, 0.3202, 0.6444], ["O", 0.6334, 0.9662, 0.5373], ["O", 0.8199, 0.1041, 0.9006], ["Ta", 0.0077, 0.5103, 0.7787], ["Ta", 0.4769, 0.9374, 0.8614], ["O", 0.6341, 0.8906, 0.8894], ["O", 0.3781, 0.4087, 0.5942], ["O", 0.8639, 0.4965, 0.8122], ["O", 0.4104, 0.7903, 0.882], ["O", 0.087, 0.3764, 0.8073], ["La", 0.1112, 0.9341, 0.6428], ["O", 0.4691, 0.8852, 0.8071], ["O", 0.9247, 0.5456, 0.5379], ["O", 0.0635, 0.4612, 0.8954], ["O", 0.3729, 0.8503, 0.9871], ["O", 0.9338, 0.6782, 0.7586], ["O", 0.7054, 0.3656, 0.8564], ["O", 0.7341, 0.2376, 0.4806], ["O", 0.601, 0.0256, 0.6543], ["Ta", 0.2158, 0.87, 0.5403], ["O", 0.7182, 0.5258, 0.9545], ["O", 0.3134, 0.5204, 0.956], ["O", 0.1536, 0.0589, 0.7048], ["O", 0.1385, 0.633, 0.9906], ["O", 0.1376, 0.5584, 0.7307], ["La", 0.379, 0.4118, 0.7029], ["O", 0.7685, 0.1351, 0.5834], ["Ta", 0.3485, 0.2165, 0.6053], ["Ta", 0.1292, 0.1435, 0.5212], ["La", 0.0062, 0.9871, 0.9259], ["O", 0.7339, 0.8064, 0.7084], ["O", 0.544, 0.6972, 0.9615], ["La", 0.0362, 0.2523, 0.6848], ["O", 0.5375, 0.476, 0.808], ["O", 0.373, 0.3727, 0.4453], ["O", 0.5166, 0.0619, 0.4687], ["O", 0.0823, 0.7319, 0.6808], ["O", 0.7383, 0.9186, 0.7996], ["O", 0.2222, 0.2343, 0.5635], ["O", 0.3134, 0.5684, 0.8665], ["La", 0.419, 0.677, 0.807], ["Ta", 0.726, 0.7292, 0.6376], ["O", 0.2941, 0.0688, 0.6277], ["Ta", 0.9961, 0.5791, 0.6853], ["Ta", 0.8325, 0.0728, 0.7656], ["O", 0.5446, 0.309, 0.7309], ["O", 0.7432, 0.7063, 0.4772], ["O", 0.8381, 0.6192, 0.6669], ["O", 0.2336, 0.814, 0.596]]}, "structure_after_r2scan": {"lattice_angstrom": [[10.88, 0.0, 0.0], [0.0, 10.88, 0.0], [0.0, 0.0, 31.461]], "sites_fractional": [["Si", 0.9856, 0.982, 0.4302], ["Si", 0.2628, 0.2772, 0.4302], ["Si", 0.9813, 0.4871, 0.4253], ["Si", 0.2757, 0.7744, 0.4381], ["Si", 0.475, 0.9866, 0.4255], ["Si", 0.7795, 0.2793, 0.4324], ["Si", 0.4799, 0.4723, 0.4357], ["Si", 0.7706, 0.7803, 0.4316], ["Si", 0.1254, 0.3793, 0.3856], ["Si", 0.3654, 0.1302, 0.3872], ["Si", 0.1296, 0.87, 0.3914], ["Si", 0.3758, 0.6236, 0.3946], ["Si", 0.6251, 0.3744, 0.3909], ["Si", 0.8814, 0.1314, 0.3894], ["Si", 0.6264, 0.88, 0.3881], ["Si", 0.8708, 0.6336, 0.3877], ["Si", 0.0031, 0.2503, 0.3443], ["Si", 0.2457, 0.9989, 0.3455], ["Si", 0.0033, 0.7509, 0.3456], ["Si", 0.2538, 0.5071, 0.346], ["Si", 0.5018, 0.2501, 0.346], ["Si", 0.7531, 0.0054, 0.3459], ["Si", 0.4991, 0.7477, 0.3474], ["Si", 0.7464, 0.5013, 0.3462], ["Si", 0.125, 0.125, 0.3026], ["Si", 0.375, 0.375, 0.3026], ["Si", 0.125, 0.625, 0.3026], ["Si", 0.375, 0.875, 0.3026], ["Si", 0.625, 0.125, 0.3026], ["Si", 0.875, 0.375, 0.3026], ["Si", 0.625, 0.625, 0.3026], ["Si", 0.875, 0.875, 0.3026], ["Si", 0.0, 0.0, 0.2594], ["Si", 0.25, 0.25, 0.2594], ["Si", 0.0, 0.5, 0.2594], ["Si", 0.25, 0.75, 0.2594], ["Si", 0.5, 0.0, 0.2594], ["Si", 0.75, 0.25, 0.2594], ["Si", 0.5, 0.5, 0.2594], ["Si", 0.75, 0.75, 0.2594], ["Si", 0.125, 0.375, 0.2161], ["Si", 0.375, 0.125, 0.2161], ["Si", 0.125, 0.875, 0.2161], ["Si", 0.375, 0.625, 0.2161], ["Si", 0.625, 0.375, 0.2161], ["Si", 0.875, 0.125, 0.2161], ["Si", 0.625, 0.875, 0.2161], ["Si", 0.875, 0.625, 0.2161], ["Si", 0.0, 0.25, 0.1729], ["Si", 0.25, 0.0, 0.1729], ["Si", 0.0, 0.75, 0.1729], ["Si", 0.25, 0.5, 0.1729], ["Si", 0.5, 0.25, 0.1729], ["Si", 0.75, 0.0, 0.1729], ["Si", 0.5, 0.75, 0.1729], ["Si", 0.75, 0.5, 0.1729], ["Si", 0.125, 0.125, 0.1297], ["Si", 0.375, 0.375, 0.1297], ["Si", 0.125, 0.625, 0.1297], ["Si", 0.375, 0.875, 0.1297], ["Si", 0.625, 0.125, 0.1297], ["Si", 0.875, 0.375, 0.1297], ["Si", 0.625, 0.625, 0.1297], ["Si", 0.875, 0.875, 0.1297], ["Si", 0.9993, 0.001, 0.0866], ["Si", 0.2513, 0.2472, 0.0831], ["Si", 0.0039, 0.4958, 0.0852], ["Si", 0.2501, 0.7486, 0.089], ["Si", 0.4956, 0.0026, 0.0865], ["Si", 0.7526, 0.2486, 0.0874], ["Si", 0.5052, 0.4944, 0.0869], ["Si", 0.7504, 0.7482, 0.086], ["Si", 0.1265, 0.3713, 0.038], ["Si", 0.3755, 0.1206, 0.0376], ["Si", 0.1227, 0.8698, 0.0462], ["Si", 0.3769, 0.6221, 0.0481], ["Si", 0.6283, 0.3677, 0.043], ["Si", 0.8747, 0.1252, 0.0431], ["Si", 0.6215, 0.8758, 0.0455], ["Si", 0.8728, 0.6184, 0.0425], ["Si", 0.9757, 0.2644, 0.9967], ["Si", 0.2672, 0.9602, 0.0008], ["Si", 0.0181, 0.727, 0.0024], ["Si", 0.2395, 0.5268, 0.0017], ["Si", 0.5303, 0.225, 0.9972], ["Si", 0.7292, 0.0148, 0.0028], ["Si", 0.4825, 0.7603, 0.0048], ["Si", 0.7712, 0.4715, 0.9991], ["O", 0.6302, 0.1165, 0.9843], ["O", 0.9402, 0.1012, 0.6475], ["O", 0.2275, 0.7827, 0.7666], ["Ta", 0.6759, 0.526, 0.8312], ["La", 0.0625, 0.845, 0.8118], ["Ta", 0.2369, 0.7086, 0.7134], ["O", 0.9218, 0.1952, 0.7448], ["O", 0.7105, 0.6826, 0.5897], ["Ta", 0.1662, 0.4675, 0.8544], ["O", 0.5522, 0.7476, 0.6522], ["O", 0.6393, 0.6203, 0.8776], ["O", 0.2572, 0.3165, 0.8609], ["La", 0.6879, 0.5829, 0.5234], ["La", 0.8989, 0.2933, 0.8877], ["O", 0.3255, 0.0495, 0.8758], ["O", 0.8021, 0.8997, 0.6305], ["O", 0.8782, 0.3914, 0.4448], ["Ta", 0.5646, 0.1715, 0.6932], ["O", 0.0957, 0.6108, 0.8188], ["O", 0.9293, 0.4531, 0.7244], ["O", 0.0085, 0.204, 0.9511], ["O", 0.6624, 0.1146, 0.7458], ["O", 0.575, 0.0877, 0.8516], ["O", 0.1228, 0.8521, 0.8774], ["Ta", 0.7697, 0.0791, 0.6339], ["O", 0.0975, 0.9998, 0.5611], ["O", 0.3875, 0.875, 0.4438], ["La", 0.5053, 0.492, 0.9292], ["La", 0.8108, 0.0633, 0.5131], ["La", 0.5536, 0.2511, 0.8048], ["O", 0.3734, 0.6145, 0.7338], ["O", 0.0311, 0.0282, 0.477], ["O", 0.9782, 0.7704, 0.9546], ["O", 0.1964, 0.9681, 0.9556], ["O", 0.5386, 0.5165, 0.4798], ["O", 0.3485, 0.1901, 0.7972], ["Ta", 0.2625, 0.1171, 0.7431], ["Ta", 0.0494, 0.6134, 0.5201], ["La", 0.7461, 0.7459, 0.9336], ["O", 0.7945, 0.9354, 0.9656], ["O", 0.4936, 0.301, 0.9552], ["O", 0.0384, 0.4824, 0.6421], ["Ta", 0.772, 0.7934, 0.7645], ["O", 0.0431, 0.7786, 0.5344], ["La", 0.2329, 0.744, 0.9238], ["O", 0.9107, 0.9324, 0.7592], ["O", 0.4535, 0.1382, 0.5672], ["O", 0.6662, 0.6758, 0.7911], ["O", 0.1877, 0.2326, 0.472], ["O", 0.2243, 0.2801, 0.7301], ["O", 0.0646, 0.1433, 0.8663], ["O", 0.2708, 0.582, 0.6562], ["O", 0.8679, 0.8928, 0.4451], ["Ta", 0.7419, 0.0039, 0.8624], ["O", 0.7233, 0.2177, 0.6704], ["O", 0.8648, 0.8828, 0.8708], ["O", 0.8096, 0.1457, 0.8229], ["Ta", 0.2176, 0.4786, 0.613], ["O", 0.3986, 0.8642, 0.5492], ["O", 0.2753, 0.0173, 0.5112], ["O", 0.1726, 0.0479, 0.7939], ["O", 0.2293, 0.753, 0.4878], ["O", 0.97, 0.2051, 0.5306], ["O", 0.1565, 0.542, 0.5605], ["O", 0.0604, 0.5572, 0.4631], ["Ta", 0.4704, 0.0101, 0.5256], ["O", 0.2854, 0.8437, 0.6815], ["Ta", 0.2232, 0.1499, 0.8436], ["La", 0.4231, 0.8947, 0.6284], ["O", 0.4147, 0.0808, 0.7176], ["O", 0.8724, 0.3693, 0.9819], ["O", 0.4585, 0.2553, 0.6531], ["O", 0.2117, 0.3225, 0.6437], ["O", 0.6239, 0.9619, 0.5406], ["O", 0.8083, 0.109, 0.9031], ["Ta", 0.9912, 0.518, 0.7799], ["Ta", 0.4641, 0.9427, 0.8625], ["O", 0.6227, 0.8966, 0.8908], ["O", 0.3652, 0.4131, 0.5948], ["O", 0.8465, 0.498, 0.8129], ["O", 0.4014, 0.7924, 0.8817], ["O", 0.0739, 0.3837, 0.8066], ["La", 0.0954, 0.9403, 0.6417], ["O", 0.4555, 0.8926, 0.8079], ["O", 0.9019, 0.5554, 0.534], ["O", 0.0524, 0.4624, 0.8958], ["O", 0.37, 0.8512, 0.9868], ["O", 0.916, 0.6894, 0.7653], ["O", 0.6861, 0.3695, 0.8587], ["O", 0.7339, 0.2173, 0.476], ["O", 0.5963, 0.0295, 0.6544], ["Ta", 0.2069, 0.87, 0.5392], ["O", 0.7184, 0.5271, 0.9547], ["O", 0.3083, 0.5217, 0.9557], ["O", 0.1413, 0.0645, 0.705], ["O", 0.1344, 0.6337, 0.9903], ["O", 0.1182, 0.5679, 0.7314], ["La", 0.3723, 0.4171, 0.7015], ["O", 0.7586, 0.1374, 0.5816], ["Ta", 0.3378, 0.2204, 0.6038], ["Ta", 0.1203, 0.1435, 0.5193], ["La", 0.9986, 0.9884, 0.9271], ["O", 0.7207, 0.812, 0.711], ["O", 0.5411, 0.6979, 0.9624], ["La", 0.029, 0.2605, 0.6868], ["O", 0.5231, 0.4797, 0.8081], ["O", 0.3712, 0.3706, 0.4458], ["O", 0.5172, 0.0563, 0.4696], ["O", 0.0666, 0.7369, 0.6806], ["O", 0.7214, 0.9291, 0.8016], ["O", 0.2143, 0.2359, 0.5618], ["O", 0.2999, 0.5739, 0.865], ["La", 0.4083, 0.6836, 0.8069], ["Ta", 0.718, 0.7488, 0.6426], ["O", 0.2809, 0.0753, 0.6279], ["Ta", 0.9811, 0.5829, 0.6848], ["Ta", 0.8206, 0.0821, 0.7677], ["O", 0.5312, 0.3113, 0.7309], ["O", 0.7258, 0.7272, 0.4765], ["O", 0.8225, 0.6247, 0.6678], ["O", 0.2213, 0.8193, 0.5962]]}, "definitions": "The barrier for holes is the channel's valence edge less the insulator's, and that for electrons is the insulator's conduction edge less the channel's. By our own rule, the glass's valence edge passes over one filled level for every 20 anions, which in oxides usually puts it 0.2 to 0.7 eV under the highest, and with nitrogen can put it further. Its conduction edge passes over up to as many empty levels that are spread over fewer than ten atoms.", "run_times": ["r²SCAN and HSE06 on the channel's crystal in our DFT code (8 atoms): 26 s on 16 vCPUs (Intel Xeon).", "melt, quench and vibrations of the glass with PET-MAD, 6 runs (93 atoms): 1,301 to 1,402 s each on 4 vCPUs (AMD EPYC).", "r²SCAN relaxation of the glass in our DFT code, 6 runs (93 atoms): 274 to 782 s each on 16 vCPUs (AMD EPYC, Intel Xeon).", "levels of the glass in our DFT code, once with HSE06 and twice with dielectric-dependent PBE0, 6 runs (93 atoms): 253 to 1,895 s each on 16 vCPUs (AMD EPYC, Intel Xeon).", "melt and quench of the insulator on the channel with PET-MAD, 10 runs (209 atoms): 446 to 1,319 s each on 16 vCPUs (AMD EPYC, Intel Xeon).", "r²SCAN relaxation of the stack in our DFT code, 10 runs (209 atoms): 156 to 554 s each on 16 vCPUs (AMD EPYC, Intel Xeon)."]}